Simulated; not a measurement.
{"formula": "Ce5Hf2O12", "space_group": "C2/m", "property": "electric field gradients and quadrupole couplings", "method": {"name": "r²SCAN+U (U = 1 eV on Ce)", "program": "dft", "known_error": "In our tests on 74 crystals, none a known magnet or with a U, 83 quadrupole couplings lay typically 10% from the measured ones, but small ones can be far off, and in four salts with nearly degenerate d orbitals Fe's Mössbauer splittings were mostly 1.6 to 3 times too large."}, "notes": ["The gradients are for atoms at rest. Vzz is the tensor's principal value of largest size. A coupling is the size of eQVzz/h, for the isotope's tabulated quadrupole moment Q (Stone, IAEA, INDC(NDS)-0833, 2021). A site's number counts its element's sites in the structure's order.", "Spin–orbit coupling is left out, which can move the gradients at and beside Ce and Hf. In our tests it moved some heavy elements' by next to nothing, and Bi's in Bi₂Se₃ by over half.", "The remaining notes are on the crystal's structure and ground state.", "r²SCAN+U can choose the wrong magnetic order, or give one to a crystal that really has none."], "caution": "Some of these results are doubtful; see the notes after them.", "structure": {"cell": {"a": 12.891, "b": 6.189, "c": 7.562, "beta": 106.95}, "sites": [["Ce", "2a", 0, 0, 0], ["Ce", "4i", 0.3041, 0, 0.1407], ["Ce", "4i", 0.3039, 0, 0.6636], ["Hf", "4h", 0, 0.2435, 0.5], ["O", "4i", 0.0017, 0, 0.3168], ["O", "4i", 0.4983, 0, 0.685], ["O", "8j", 0.1558, 0.2488, 0.0732], ["O", "8j", 0.1666, 0.2704, 0.5873]], "relaxed_in": "r²SCAN+U (U = 1 eV on Ce)", "starting_structure": "a calculated one from the Alexandria database"}, "values": {"sites": {"Ce1": {"Vzz_1e21_V_per_m2": null}, "Ce2": {"Vzz_1e21_V_per_m2": null}, "Ce3": {"Vzz_1e21_V_per_m2": null}, "Hf": {"Vzz_1e21_V_per_m2": 12.3, "asymmetry": 0.19, "isotope": "177Hf", "quadrupole_coupling_size_MHz": 1004, "highest_NQR_line_MHz": 214}, "O1": {"Vzz_1e21_V_per_m2": -0.74, "asymmetry": 0.52, "Vzz_axis": "at 89° to its shortest bond (to Hf)", "isotope": "17O", "quadrupole_coupling_size_MHz": 0.457, "highest_NQR_line_MHz": 0.131}, "O2": {"Vzz_1e21_V_per_m2": -0.75, "asymmetry": 0.12, "Vzz_axis": "along c", "isotope": "17O", "quadrupole_coupling_size_MHz": 0.463, "highest_NQR_line_MHz": 0.138}, "O3": {"Vzz_1e21_V_per_m2": 0.76, "asymmetry": 0.73, "Vzz_axis": "at 84° to its shortest bond (to Ce)", "isotope": "17O", "quadrupole_coupling_size_MHz": 0.468, "highest_NQR_line_MHz": 0.129}, "O4": {"Vzz_1e21_V_per_m2": 0.98, "asymmetry": 0.12, "isotope": "17O", "quadrupole_coupling_size_MHz": 0.606, "highest_NQR_line_MHz": 0.181}}}, "ground_state": {"method": "r²SCAN+U", "program": "dft", "energy_above_hull_meV_per_atom": 32, "magnetic_order": "ferromagnetic", "kind_of_order_is_decided_in_this_method": false}, "notes_on_the_results": {"notes": ["In 10²¹ V/m², Vzz comes out as +11.7 (asymmetry 0.31) at Ce1, +4.4 (asymmetry 0.47) at Ce2 and −4.29 (asymmetry 0.61) at Ce3. That isn't given as a value, since the f shell may be partly filled, and this calculation can't be relied on for which of its orbitals are filled.", "By Löwdin's projections, O2's p orbital along the axis of Vzz holds 1.68 electrons, and the two across it 1.65 each on average; O3's p orbital along the axis of Vzz holds 1.63 electrons, and the two across it 1.65 each on average; O4's p orbital along the axis of Vzz holds 1.64 electrons, and the two across it 1.66 each on average. These counts move charge from anions to cations, so they compare only between sites with like neighbours, and to about 0.03 electron. In our tests an imbalance of under 0.2 electron followed the gradient poorly.", "At Hf, a coarser mesh of k-points may change the gradient by up to a quarter, or by 0.04 × 10²¹ V/m² where it is small.", "The gradients are those of the magnetic state, whose order, uneven filling of the orbitals or slight distortion can give a site a gradient or an asymmetry that the structure's symmetry forbids. Where it makes a site's atoms differ, the largest is given. Vzz runs from +0.68 to +0.76 at O3 and from +0.94 to +0.98 at O4. An NQR line leaves out the hyperfine field of that order, which would split it.", "The remaining notes are on the crystal's structure and ground state.", "The magnetic order is undecided, since the lowest states are too close to rank with confidence.", "The electrons with a U may settle in several states, and this is the lowest that a search found in this cell.", "The crystal comes out as a metal with its U, which suits insulators: a U favours moments, and an order of charges or orbitals that would open a gap can be missed."]}, "run_times": {"this_property": ["r²SCAN+U single point with electric field gradients, 2 runs (19 atoms, spin-polarised): 10 min (336 k-points) and 57 min (720 k-points) on 16 vCPUs (Intel Xeon).", "r²SCAN+U single point (19 atoms, 336 k-points, spin-polarised): 20 min on 16 vCPUs (Intel Xeon).", "Together these used 23 vCPU-hours."]}}